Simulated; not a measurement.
{"material": "amorphous SiO₂/largely crystalline HfO₂ with an oxide layer of 75% Sc and 25% Nb", "family": "dipole layers between amorphous silica and largely crystalline hafnia", "design": {"dopant": "Sc", "codopant": "Nb", "share": 25}, "added_cations_1e14_per_cm2": {"Nb": 1.81, "Sc": 5.44}, "method": "Learned potentials made this structure. NEP89 quenched the two films, and PET-MAD relaxed them, and then, with every mass set to 25 u, melted the middle of the stack at 5000 K, held it at 3200 K for 4.5 ps, cooled it to 1400 K in 9 ps and then to 100 K, and relaxed it. r²SCAN at 500 eV (PAW, Γ point, dipole correction) then relaxed it for up to 12 steps, towards 0.12 eV/Å. Atoms tagged 0 stayed where the potentials put them, and those tagged 2 moved as one body. The undoped stacks' and crystalline oxides' values were calculated beforehand in the DFT code, with the same PAW files. A threshold shift is the vacuum step of a blank, which is the same stack with a layer of HfO₂, less this stack's.", "check_against_measurements": "This method missed its check: for six elements, differences between mean shifts were 0.32 V off, where 0.25 was allowed and predicting no change gives 0.44. That supports a large change's direction, and not its size. The other quantities are unchecked. No measured shift was compared for Nb. Measured with Sc alone, in other stacks: −0.05 V for a whole film of its oxide, with fixed charge taken out (Adachi et al., ECS Transactions 11(4), 157, 2007).", "limits": "There is no silicon channel, gate metal or fixed charge, and the layer was put at the interface by hand. The potentials have no explicit long-range electrostatics. PET-MAD's energies favour large dipoles more than r²SCAN's do, so it probably exaggerates differences between layers. The slab's free faces can set its gap. The melt's height is fixed by an assumed volume for each oxide, which the added thickness mostly repeats.", "note": "This is one small glass. Its step scatters from glass to glass by 0.6 to 1.2 V, depending on the layer, so only the mean of many is a prediction. A state's shares are as the DFT code divides it among the atoms, and another division would give other shares.", "zero_of_the_shifts": "The blank only adds HfO₂ to HfO₂, which should shift nothing, yet its vacuum step lies 0.26 ± 0.05 V from that of the stack with no layer, for an unknown cause. So the zero of these shifts is unsure by about that much, and those from the blank were mostly more negative than the measured ones. This layer's mean shift is negative from the blank and positive from the stack with no layer, so the calculation doesn't show which way it moves a threshold.", "threshold_shift_of_all_cells_V": {"mean": -0.209, "standard_error": 0.058, "cells": 128, "mean_from_the_stack_with_no_layer": 0.055}, "r2SCAN": {"vacuum_step_hafnia_less_silica_eV": -1.8, "slab_gap_eV": 3.3, "highest_filled_state_shares": {"Si": 0.03, "O": 0.95, "Hf": 0.0, "Sc": 0.02, "Nb": 0.0}, "lowest_empty_state_shares": {"Si": 0.0, "O": 0.3, "Hf": 0.05, "Sc": 0.02, "Nb": 0.62}, "threshold_shift_V": 0.427, "largest_force_left_eV_per_angstrom": 0.102, "dopants": {"Nb": {"effective_coordination_number": 4.16, "oxygen_bond_angstrom": 1.9, "share_of_its_oxygens_on_Si": 0.3, "share_of_its_oxygens_on_Hf": 0.4}, "Sc": {"effective_coordination_number": 4.59, "oxygen_bond_angstrom": 2.045, "share_of_its_oxygens_on_Si": 0.62, "share_of_its_oxygens_on_Hf": 0.38}}, "Si_O_Si_bridges": 41, "oxygens_on_one_Si": 15, "O_O_bonds": 0}, "structure_from_the_learned_potentials": {"cell_angstrom": [10.5, 10.5, 29.0], "elements": "Si Si Si O Si O Si O O O O Si Si Si Si O O Si O Si Si O O Si O Si O O Si O O Si O Si O Si Si O Si Si Si O O O O O O O O Si O O O O Si O O O O O O O O O O O O O O O O O O Hf Hf O O O O O O O O O Hf O O O O O O O O Hf O O O Hf O Hf O O Hf O Hf Hf Hf O O O Hf O O Hf Hf O O Hf O O Hf Hf O O O Hf Hf O O Hf Hf O Hf O O O O Hf Hf O O Hf O O O O Sc Nb O O O O Sc O Sc Nb Sc Sc Sc O O O O O O O", "tags": "1011110001110111010111011010011010000100011100000101010010010000010101112111121121112221222121112212112211222222221122221121211112112121121212211111111111111111111111", "positions_angstrom": [[2.957, 7.349, 11.227], [4.583, 10.281, 6.219], [6.788, 5.215, 10.862], [8.98, 1.142, 9.868], [9.467, 3.863, 15.579], [7.999, 4.302, 10.206], [7.96, 3.932, 8.605], [3.571, 0.845, 5.461], [2.392, 4.998, 7.723], [1.428, 2.269, 12.436], [6.515, 6.624, 9.891], [7.657, 0.382, 13.616], [2.43, 1.911, 5.978], [2.665, 1.812, 11.431], [4.459, 3.148, 10.494], [2.852, 0.943, 9.98], [4.439, 0.126, 7.822], [4.251, 7.856, 14.052], [9.932, 1.533, 7.477], [0.514, 5.897, 11.118], [0.873, 3.634, 13.156], [2.743, 0.264, 12.365], [4.771, 2.489, 9.0], [1.541, 9.715, 11.918], [5.407, 4.382, 10.791], [3.667, 1.329, 8.624], [3.306, 6.68, 9.762], [2.744, 3.464, 5.55], [8.448, 7.494, 6.776], [6.963, 10.306, 17.822], [4.425, 2.011, 11.789], [3.612, 7.319, 6.506], [4.064, 7.704, 12.396], [7.721, 10.218, 6.037], [0.664, 5.128, 5.857], [2.115, 6.365, 8.554], [6.062, 6.389, 8.245], [0.848, 8.839, 13.112], [2.249, 4.91, 6.098], [8.604, 1.15, 8.331], [9.87, 1.815, 5.874], [2.869, 3.363, 10.664], [8.672, 0.86, 12.457], [8.497, 9.286, 10.807], [9.361, 3.34, 5.536], [0.924, 1.578, 5.409], [7.606, 2.42, 8.146], [9.434, 7.773, 8.054], [8.337, 8.736, 5.735], [9.241, 0.155, 11.109], [4.711, 6.505, 7.384], [5.737, 7.342, 14.464], [7.852, 10.403, 7.65], [9.983, 3.58, 14.065], [9.651, 4.77, 6.28], [9.295, 4.494, 7.852], [0.35, 0.032, 11.223], [6.132, 10.405, 5.692], [3.072, 6.178, 5.45], [1.831, 6.433, 11.916], [4.128, 8.732, 5.92], [7.008, 7.414, 7.47], [8.808, 6.131, 5.945], [6.715, 4.896, 8.234], [2.352, 7.602, 7.516], [8.681, 10.057, 14.714], [8.712, 0.802, 5.294], [2.225, 8.745, 10.837], [2.51, 1.845, 7.605], [0.345, 4.481, 11.867], [7.099, 5.645, 12.348], [0.841, 6.023, 9.485], [8.612, 1.661, 23.633], [3.094, 6.906, 19.604], [8.419, 10.327, 19.565], [4.006, 9.457, 14.59], [4.2, 7.295, 17.886], [8.582, 3.412, 21.678], [7.261, 1.619, 19.758], [3.082, 7.094, 14.852], [0.928, 8.647, 23.706], [4.566, 8.692, 19.996], [4.739, 4.839, 16.022], [2.45, 4.422, 17.49], [4.736, 5.149, 22.162], [8.616, 8.653, 23.642], [8.579, 10.4, 21.686], [1.705, 6.946, 17.929], [5.856, 3.402, 21.866], [3.366, 1.654, 23.644], [8.585, 6.911, 21.677], [4.474, 1.561, 20.053], [0.612, 6.905, 21.877], [3.248, 3.643, 19.447], [9.012, 7.324, 14.215], [9.648, 6.928, 18.276], [3.368, 8.644, 23.633], [7.326, 6.902, 23.259], [2.007, 1.9, 16.591], [9.992, 5.157, 22.164], [2.06, 4.02, 14.222], [7.045, 2.551, 17.245], [7.321, 3.407, 23.259], [3.333, 6.883, 21.684], [8.112, 6.607, 19.455], [3.065, 10.443, 19.53], [9.992, 8.652, 22.175], [3.327, 10.406, 21.688], [3.328, 3.393, 21.679], [3.366, 5.14, 23.639], [9.993, 1.655, 22.171], [0.925, 1.655, 23.701], [0.923, 5.155, 23.696], [7.324, 10.404, 23.267], [5.769, 8.546, 18.327], [0.163, 8.371, 16.234], [0.604, 3.405, 21.88], [2.077, 10.4, 23.276], [6.177, 8.65, 23.69], [0.606, 10.402, 21.893], [8.641, 3.243, 19.662], [6.364, 4.516, 17.156], [6.171, 5.153, 23.688], [4.801, 3.272, 18.099], [8.613, 5.161, 23.629], [0.481, 5.276, 18.263], [5.732, 1.496, 18.45], [7.272, 8.518, 19.693], [6.747, 6.772, 17.846], [2.076, 6.896, 23.269], [0.463, 8.596, 18.296], [1.986, 8.688, 19.764], [4.736, 1.654, 22.168], [9.85, 8.898, 19.994], [6.174, 1.66, 23.691], [9.784, 1.452, 20.009], [7.324, 4.657, 19.019], [4.744, 8.648, 22.166], [0.519, 1.567, 17.956], [5.851, 10.404, 21.882], [9.635, 10.499, 17.838], [2.076, 3.401, 23.267], [5.858, 6.899, 21.868], [4.425, 5.237, 20.02], [7.892, 4.594, 15.616], [6.356, 10.153, 13.036], [3.231, 6.21, 16.53], [2.768, 0.171, 15.928], [10.305, 3.352, 18.513], [9.665, 6.748, 11.203], [4.384, 10.424, 17.897], [1.796, 10.173, 17.729], [3.132, 3.361, 15.703], [10.388, 4.911, 16.372], [8.101, 1.006, 16.326], [10.114, 8.723, 14.564], [4.644, 0.535, 13.354], [7.328, 6.236, 14.156], [8.631, 7.641, 9.858], [1.31, 10.391, 15.031], [2.047, 1.766, 19.335], [1.887, 5.176, 19.832], [7.13, 1.485, 14.67], [9.586, 2.345, 16.302], [9.598, 5.145, 20.059], [3.914, 1.513, 15.038]]}, "structure_after_r2SCAN": {"cell_angstrom": [10.5, 10.5, 29.0], "elements": "Si Si Si O Si O Si O O O O Si Si Si Si O O Si O Si Si O O Si O Si O O Si O O Si O Si O Si Si O Si Si Si O O O O O O O O Si O O O O Si O O O O O O O O O O O O O O O O O O Hf Hf O O O O O O O O O Hf O O O O O O O O Hf O O O Hf O Hf O O Hf O Hf Hf Hf O O O Hf O O Hf Hf O O Hf O O Hf Hf O O O Hf Hf O O Hf Hf O Hf O O O O Hf Hf O O Hf O O O O Sc Nb O O O O Sc O Sc Nb Sc Sc Sc O O O O O O O", "tags": "1011110001110111010111011010011010000100011100000101010010010000010101112111121121112221222121112212112211222222221122221121211112112121121212211111111111111111111111", "positions_angstrom": [[2.933, 7.317, 11.135], [4.583, 10.281, 6.219], [6.752, 5.197, 10.822], [8.928, 1.174, 9.868], [9.207, 3.556, 15.208], [7.962, 4.264, 10.212], [7.96, 3.932, 8.605], [3.571, 0.845, 5.461], [2.392, 4.998, 7.723], [1.516, 2.263, 12.496], [6.499, 6.626, 9.884], [7.524, 0.129, 13.27], [2.43, 1.911, 5.978], [2.677, 1.794, 11.416], [4.436, 3.155, 10.471], [2.865, 0.929, 9.97], [4.439, 0.126, 7.822], [4.211, 7.797, 13.868], [9.932, 1.533, 7.477], [0.457, 5.883, 11.023], [0.82, 3.636, 13.044], [2.74, 0.217, 12.295], [4.771, 2.489, 9.0], [1.554, 9.724, 11.716], [5.347, 4.415, 10.738], [3.667, 1.329, 8.624], [3.309, 6.589, 9.728], [2.744, 3.464, 5.55], [8.448, 7.494, 6.776], [6.608, 9.965, 17.318], [4.43, 2.019, 11.766], [3.612, 7.319, 6.506], [4.106, 7.606, 12.232], [7.721, 10.218, 6.037], [0.664, 5.128, 5.857], [2.115, 6.365, 8.554], [6.062, 6.389, 8.245], [0.656, 8.781, 12.711], [2.249, 4.91, 6.098], [8.604, 1.15, 8.331], [9.87, 1.815, 5.874], [2.846, 3.343, 10.646], [8.68, 0.839, 12.398], [8.692, 9.261, 10.835], [9.361, 3.34, 5.536], [0.924, 1.578, 5.409], [7.606, 2.42, 8.146], [9.434, 7.773, 8.054], [8.337, 8.736, 5.735], [9.331, 0.194, 11.054], [4.711, 6.505, 7.384], [5.638, 7.288, 14.438], [7.852, 10.403, 7.65], [9.828, 3.434, 13.722], [9.651, 4.77, 6.28], [9.295, 4.494, 7.852], [0.448, 0.187, 11.048], [6.132, 10.405, 5.692], [3.072, 6.178, 5.45], [1.741, 6.49, 11.834], [4.128, 8.732, 5.92], [7.008, 7.414, 7.47], [8.808, 6.131, 5.945], [6.715, 4.896, 8.234], [2.352, 7.602, 7.516], [8.46, 9.776, 14.397], [8.712, 0.802, 5.294], [2.284, 8.738, 10.678], [2.51, 1.845, 7.605], [0.404, 4.425, 11.693], [6.996, 5.587, 12.328], [0.8, 6.073, 9.42], [8.268, 1.251, 23.115], [2.792, 6.484, 19.084], [8.063, 9.923, 19.073], [4.026, 9.384, 14.368], [3.863, 6.867, 17.355], [8.237, 3.002, 21.16], [6.866, 1.15, 19.398], [2.917, 7.13, 14.547], [0.583, 8.237, 23.188], [4.246, 8.297, 19.447], [4.462, 4.616, 15.638], [2.154, 4.048, 17.158], [4.392, 4.74, 21.644], [8.271, 8.244, 23.124], [8.235, 9.991, 21.168], [1.376, 6.533, 17.484], [5.512, 2.993, 21.348], [3.022, 1.244, 23.127], [8.24, 6.502, 21.159], [4.147, 1.152, 19.533], [0.267, 6.496, 21.359], [2.906, 3.247, 18.957], [8.905, 7.106, 13.88], [9.322, 6.555, 17.81], [3.023, 8.235, 23.115], [6.981, 6.493, 22.741], [1.761, 1.589, 16.231], [9.648, 4.748, 21.646], [1.876, 4.155, 14.209], [6.986, 2.275, 17.128], [6.976, 2.997, 22.741], [2.988, 6.473, 21.167], [7.792, 6.242, 18.993], [2.726, 10.034, 19.058], [9.648, 8.243, 21.658], [2.982, 9.996, 21.17], [2.983, 2.984, 21.161], [3.021, 4.731, 23.121], [9.648, 1.245, 21.653], [0.581, 1.246, 23.183], [0.578, 4.746, 23.179], [6.979, 9.995, 22.749], [5.416, 8.122, 17.74], [0.019, 8.036, 15.818], [0.26, 2.995, 21.362], [1.732, 9.991, 22.758], [5.832, 8.241, 23.172], [0.261, 9.993, 21.375], [8.191, 2.816, 19.093], [6.052, 4.245, 16.793], [5.827, 4.744, 23.17], [4.479, 2.843, 17.51], [8.268, 4.752, 23.111], [0.135, 4.889, 17.907], [5.429, 1.115, 17.99], [6.902, 8.122, 19.124], [6.457, 6.343, 17.283], [1.731, 6.487, 22.751], [0.171, 8.197, 17.849], [1.666, 8.264, 19.31], [4.391, 1.245, 21.65], [9.481, 8.491, 19.503], [5.829, 1.25, 23.174], [9.418, 1.05, 19.488], [6.901, 4.363, 18.705], [4.399, 8.239, 21.648], [0.198, 1.198, 17.529], [5.507, 9.994, 21.364], [9.278, 10.153, 17.343], [1.732, 2.991, 22.749], [5.513, 6.49, 21.35], [4.118, 4.825, 19.489], [7.624, 4.248, 15.297], [6.304, 9.946, 12.509], [2.761, 5.862, 15.94], [2.623, -0.08, 15.624], [9.933, 2.965, 18.057], [9.542, 6.612, 11.111], [4.018, 10.042, 17.373], [1.452, 9.838, 17.36], [2.998, 3.065, 15.49], [10.099, 4.602, 16.018], [7.848, 0.658, 15.976], [9.982, 8.527, 14.179], [4.745, 0.469, 13.204], [7.2, 6.11, 14.117], [8.583, 7.651, 9.814], [1.18, 10.035, 14.72], [1.709, 1.393, 18.923], [1.561, 4.78, 19.44], [6.735, 1.1, 14.334], [9.324, 1.998, 15.805], [9.235, 4.746, 19.56], [3.816, 1.32, 14.862]]}, "run_times": ["melt and quench of 2 cells with the learned potential PET-MAD, 64 runs (166 atoms): 2,977 to 4,756 s each on 4 vCPUs (AMD EPYC, Intel Xeon).", "r²SCAN relaxation, 128 runs (166 atoms): 106 to 1,069 s each on 16 vCPUs (AMD EPYC, Intel Xeon).", "HSE06 single point, 4 runs (166 atoms): 467 to 502 s each on 16 vCPUs (AMD EPYC)."]}